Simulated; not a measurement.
{"formula": "K2Ca2(CO3)3", "space_group": "R3", "property": "dielectric response", "method": {"name": "r²SCAN perturbation theory, at 0 K", "program": "dft", "known_error": "In our tests against measurements, in r²SCAN, electronic permittivities of main-group and closed-shell compounds were typically 4% too high (65 crystals), and static ones under 20 were 4% off (85, mostly measured at room temperature)."}, "notes": ["The indices and the reflectance, at normal incidence, hold well below the gap and above the vibrations, and the polarisability is by Clausius and Mossotti's relation. A single permittivity is a mean over directions, and the single index and the reflectance follow from the mean electronic permittivity. The principal indices are listed lowest first, and the birefringence is their spread.", "Tensors have x along a and y in the plane of a and b, and a Born tensor is that of the atom at its site's listed position, with a row for each direction of the field. An element's sites are numbered in the structure's order.", "The listed frequencies are harmonic, at Γ and transverse, with each degenerate set given once. Stability away from Γ wasn't calculated.", "The static permittivity is for a cell that keeps its shape, so it leaves out any part from a piezoelectric strain.", "The remaining notes are on the crystal's structure and ground state.", "The gap in r²SCAN is typically 20 to 30% too narrow, by our tests."], "values": {"static_permittivity": 7.63, "electronic_permittivity": 2.5, "ionic_permittivity": 5.12, "refractive_index": 1.58, "principal_refractive_indices": [1.577, 1.577, 1.594], "birefringence": 0.018, "reflectance_below_the_gap": 0.051, "electronic_polarisability_Å3_per_formula_unit": 16.8, "static_permittivity_tensor": [[7.99, 0, 0], [0, 7.99, 0], [0, 0, 6.9]], "electronic_permittivity_tensor": [[2.49, 0, 0], [0, 2.49, 0], [0, 0, 2.54]], "born_charges_e": [{"site": "K1", "mean": 1.18, "tensor": [[1.11, -0.03, 0], [0.03, 1.11, 0], [0, 0, 1.32]]}, {"site": "K2", "mean": 1.21, "tensor": [[1.27, 0.01, -0.03], [-0.1, 1.19, 0.03], [-0.07, 0.07, 1.19]]}, {"site": "Ca1", "mean": 2.41, "tensor": [[2.39, 0, 0], [0, 2.39, 0], [0, 0, 2.46]]}, {"site": "Ca2", "mean": 2.43, "tensor": [[2.5, -0.11, 0.12], [0.16, 2.35, -0.12], [-0.01, 0.17, 2.43]]}, {"site": "C1", "mean": 2.09, "tensor": [[2.58, 0.85, 0.88], [0.74, 1.67, -0.91], [0.87, -1.05, 2.04]]}, {"site": "C2", "mean": 2.07, "tensor": [[3.12, 0.1, 0.02], [-0.11, 0.48, -0.77], [0.08, -0.61, 2.6]]}, {"site": "O1", "mean": -1.57, "tensor": [[-1.37, 0.58, 0.25], [0.51, -1.75, -0.73], [0.19, -0.79, -1.59]]}, {"site": "O2", "mean": -1.48, "tensor": [[-1.29, -0.7, 0.08], [-0.56, -2.05, -0.23], [0.06, -0.25, -1.09]]}, {"site": "O3", "mean": -1.5, "tensor": [[-1.38, -0.02, -0.48], [-0.04, -1.2, -0.46], [-0.5, -0.48, -1.93]]}, {"site": "O4", "mean": -1.5, "tensor": [[-1.15, 0.12, -0.61], [0.18, -1.26, 0.04], [-0.56, 0.07, -2.09]]}, {"site": "O5", "mean": -1.44, "tensor": [[-1.0, 0.12, 0.2], [0.15, -2.23, -0.11], [0.25, -0.16, -1.08]]}, {"site": "O6", "mean": -1.51, "tensor": [[-1.48, -0.41, 0.58], [-0.42, -1.31, 0.32], [0.55, 0.34, -1.73]]}], "infrared_active_frequencies_cm-1": [43, 52, 89, 91, 99, 102, 103, 122, 128, 131, 136, 139, 150, 159, 161, 167, 168, 176, 177, 189, 192, 199, 202, 204, 219, 222, 230, 231, 243, 246, 253, 262, 270, 272, 276, 284, 293, 294, 694, 695, 696, 701, 702, 703, 707, 707, 864, 870, 871, 872, 1082, 1083, 1085, 1086, 1404, 1408, 1444, 1458, 1466, 1477, 1495, 1496], "permittivity_that_each_adds": [0.58, 0.02, 0.02, 0.55, 0.0, 0.27, 0.04, 0.16, 0.01, 0.02, 0.01, 0.27, 0.1, 0.0, 0.0, 0.17, 0.0, 0.03, 0.03, 0.45, 0.03, 0.05, 0.2, 0.01, 0.0, 0.21, 0.05, 0.25, 0.16, 0.0, 0.21, 0.23, 0.44, 0.01, 0.03, 0.03, 0.04, 0.14, 0.0, 0.0, 0.0, 0.0, 0.0, 0.0, 0.0, 0.0, 0.01, 0.0, 0.0, 0.01, 0.0, 0.0, 0.0, 0.0, 0.02, 0.1, 0.12, 0.0, 0.03, 0.01, 0.01, 0.0], "other_optical_frequencies_cm-1": [], "highest_polar_longitudinal_frequency_cm-1": 1531}, "structure": {"cell": {"a": 13.024, "c": 8.598}, "sites": [["K", "3a", 0, 0, 0], ["K", "9b", 0.0175, 0.4361, 0.7522], ["Ca", "3a", 0, 0, 0.4236], ["Ca", "9b", 0.0603, 0.6033, 0.3038], ["C", "9b", 0.141, 0.668, 0.9262], ["C", "9b", 0.1945, 0.474, 0.4108], ["O", "9b", 0.0042, 0.7286, 0.1714], ["O", "9b", 0.0364, 0.2404, 0.7752], ["O", "9b", 0.0735, 0.8538, 0.3718], ["O", "9b", 0.1615, 0.0673, 0.6064], ["O", "9b", 0.1623, 0.0836, 0.2345], ["O", "9b", 0.2013, 0.7453, 0.515]], "relaxed_in": "r²SCAN", "starting_structure": "a measured one from the Crystallography Open Database"}, "ground_state": {"method": "r²SCAN", "program": "dft", "energy_above_hull_meV_per_atom": 7, "magnetic_order": "none"}, "notes_on_the_results": {"notes": ["Of the 5.12 that the ions add to the mean permittivity, 0.58 comes from the vibration at 43 cm⁻¹ (kinetic energy 47% O and 45% K), 0.55 from that at 91 cm⁻¹ (50% K, 34% O and 11% Ca) and 0.45 from that at 189 cm⁻¹ (52% O, 23% Ca and 15% K). The polar vibrations' mean frequency, weighted by what each adds and taken over inverse squares, is 101 cm⁻¹.", "The lowest optical vibration's kinetic energy is 47% O and 45% K, and the highest one's 72% C and 28% O."]}, "run_times": {"this_property": ["r²SCAN DFPT Γ-point phonons, permittivity and Born charges with their ground state (32 atoms, 3×3×3 k-mesh, further k-points of its own for the field's response): 99 s on 16 vCPUs (Intel Xeon)."]}}